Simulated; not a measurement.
{"formula": "HfPS", "space_group": "Immm", "property": "band gap", "method": {"name": "HSE06, without phonons or spin–orbit coupling, but for the values that name the coupling", "program": "dft", "known_error": "In our tests HSE06 closed several narrow gaps, of up to 0.3 eV, and an optical one of 0.75 eV. A zero can also be false where the real crystal has a lower symmetry."}, "notes": ["The calculation keeps the crystal's symmetry, so it could miss a gap that needs orbitals or charges to order, or atoms to pair."], "values": {"band_gap_eV": 0.0, "band_gap_with_spin_orbit_eV": 0.0}, "structure": {"cell": {"a": 3.542, "b": 4.881, "c": 12.261}, "sites": [["Hf", "4i", 0, 0, 0.3665], ["P", "4g", 0, 0.2281, 0], ["S", "4j", 0.5, 0, 0.2134]], "relaxed_in": "r²SCAN", "starting_structure": "a calculated one from the Alexandria database"}, "ground_state": {"method": "r²SCAN", "program": "dft", "energy_above_hull_meV_per_atom": 0, "band_gap_eV": 0.0, "band_gap_with_spin_orbit_eV": 0.0, "magnetic_order": "none"}, "notes_on_the_results": {"notes": ["The valence and conduction bands overlap, by at least 0.20 eV.", "When HSE06 is made self-consistent with spin–orbit coupling, any gap is still under 0.05 eV."]}, "run_times": {"this_property": ["HSE06 single point with band energies (6 atoms, 243 k-points, bands at 14 k-points): 3.5 min on 16 vCPUs (AMD EPYC).", "HSE06+SOC single point with band energies (6 atoms, 243 k-points, bands at 2 k-points): 3.8 min on 16 vCPUs (AMD EPYC 9R45).", "Together these used 2.0 vCPU-hours."]}}